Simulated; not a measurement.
{"formula": "SrZnF4", "space_group": "I4/mcm", "property": "relaxed structure and formation energy", "method": {"name": "r²SCAN", "program": "dft", "known_error": "On oxides and halides in our tests, it missed measured formation enthalpies by 0.07 eV per atom and volumes by 1% on average. Its competing phases and elements may have used any of our builds. Put on one zero, their energies agreed within 0.13 meV per atom in nine of ten, but about one magnetic run in fifty ended in another state."}, "notes": ["A learned potential took the relaxation's first steps, and DFT finished it. No distortion of lower symmetry was looked for, except any that an order of spins or orbitals brings, so the crystal may be unstable against one.", "The hull is built from a list of measured and predicted phases of these elements, in the same method. Most of those were relaxed by a learned potential and then loosely by DFT, which in a few left the potential's cell as it was.", "The formation energy is relative to fcc Sr (ferromagnetic in r²SCAN, unlike the real metal; the moments lower that metal by about 8 meV per Sr atom), hcp Zn and F₂ molecules.", "The gap of a halide in r²SCAN is typically 25 to 35% too narrow, by our tests."], "values": {"formation_energy_eV_per_atom": -3.356, "energy_above_hull_meV_per_atom": 59, "cohesive_energy_eV_per_atom": 4.49, "band_gap_eV": 5.15, "gap_is_direct": false, "least_direct_gap_eV": 5.31, "density_g_per_cm3": 4.46, "volume_Å3_per_atom": 14.2, "magnetic_order": "none", "dimensions_of_bonding": 3, "is_polar": false, "nearest_neighbours_Å": {"Zn–F": 1.95, "Sr–F": 2.48}, "neighbours": {"Sr": "8 F at 2.48 Å", "Zn": "4 F at 1.95 Å [ZnF₄ square, angles 86 to 94°]", "F": "1 Zn at 1.95 Å and 2 Sr at 2.48 Å"}, "shortest_distances_of_other_pairs_Å": {"Sr–Zn": 3.9, "Sr–Sr": 3.96, "Zn–Zn": 3.96}, "lowest_mixture_of_other_formulas": [{"formula": "SrF2", "space_group": "Fm-3m", "share_of_atoms": 0.5, "formation_energy_eV_per_atom": -4.24, "structure_is_from": "the Materials Project"}, {"formula": "ZnF2", "space_group": "P4_2/mnm", "share_of_atoms": 0.5, "formation_energy_eV_per_atom": -2.591, "structure_is_from": "the Materials Project"}], "energy_above_that_mixture_meV_per_atom": 59}, "measured": ["Measured on SrZnF4 (I41/a): volume 14.42 Å³/atom (diffraction)."], "structure": {"cell": {"a": 5.607, "c": 10.841}, "sites": [["Sr", "4a", 0, 0, 0.25], ["Zn", "4d", 0, 0.5, 0], ["F", "16l", 0.1802, 0.6802, 0.1223]], "relaxed_in": "r²SCAN", "before_relaxation": {"source": "a calculated one from the Open Quantum Materials Database", "space_group": "I4/mcm", "cell": {"a": 5.51, "c": 10.627}, "sites": [["Sr", "4a", 0, 0, 0.25], ["Zn", "4d", 0, 0.5, 0], ["F", "16l", 0.1881, 0.6881, 0.1218]]}}, "notes_on_the_results": {"notes": ["Through its 8 F, Sr shares edges with 4 Sr, and corners with 8 Zn. Through its 4 F, Zn shares corners with 8 Sr.", "Another structure of this formula, one built by analogy with a form of BaZnF₄, in space group Cmc2_1, lies 44 meV per atom below the crystal. That structure has a formation energy of −3.400 eV per atom and 13.7 Å³ per atom, and is listed with 12 atoms in its primitive cell. On its own mesh of k-points, that structure's gap is 5.2 eV in r²SCAN.", "Another structure of this formula, a measured one (COD 1529059) in space group I4_1/a, lies 42 meV per atom below the crystal.", "No moments survive from a start with parallel spins.", "The band gap is indirect, from the zone-boundary point k = (0.5, 0.5, 0) to Γ. The least direct gap lies at Γ. Here k is in the reciprocal axes of the conventional cell."]}, "run_times": {"relaxation_and_ground_state": ["The learned potential PET-MAD, first guess at the structure, which DFT may not use (12 atoms): 10 s on 4 vCPUs (AMD EPYC).", "r²SCAN single point, 2 runs (12 atoms): 10 s (75 k-points, spin-polarised) and 14 s (245 k-points) on 4 vCPUs (Intel Xeon).", "r²SCAN relaxation (12 atoms, 75 k-points, 6 steps): 13 s on 4 vCPUs (Intel Xeon).", "r²SCAN single point with band energies, 2 runs (12 atoms, 75 k-points): 9 s (bands at 8 k-points) and 14 s (bands at 39 k-points) on 4 vCPUs (Intel Xeon).", "Together these used 4.7 vCPU-minutes."]}}